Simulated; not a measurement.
{"step": "HCN* → CH* + N*", "face": "Al₃Ta(110)", "about": "Part of a network of reactions for the thermal atomic layer deposition of Al3Ta on itself. The slab was cut from the crystal at rev-vdW-DF2's lattice (a = 3.846, c = 8.550 Å), and is 8.1 Å thick, with its lowest 57% of atoms held and Al outermost. In rev-vdW-DF2 it had the lowest surface energy of 23 endings of 9 low-index faces that aren't polar, each in its smallest cell, at chemical potentials midway between those of the film's equilibria with its two neighbouring solids. In rev-vdW-DF2's tests of this slab with Cl, CO and an adatom, a finer k-mesh than the energies' moved an energy of adsorption by up to 0.01 eV (0.7%), a wider cell (where the site was the same) by 0.01 eV (0.6%), and more held layers by 0.04 eV (2.3%), where the percentages are of those energies' mean size.", "method": "Plane-wave PAW DFT in our DFT code. rev-vdW-DF2 made the structures and vibrations, from starts that learned potentials proposed, and r²SCAN+rVV10, optB88-vdW and RPBE are single points on those structures. optB88-vdW is close kin to rev-vdW-DF2, so their agreement shows little, and RPBE has no dispersion, so it binds large fragments too weakly. A star marks what is adsorbed. Each fragment is alone in its cell on a clean face, where a film that grows is crowded and rough. Energies are electronic, with no zero-point energy unless they say so. The slab is Al66Ta18, with its lowest 48 atoms held, in a cell of 1.40 nm² by 22.5 Å, with a dipole correction. Its k-mesh is 2×2 shifted for structures and 3×3 for energies, which are extrapolated from a Gaussian smearing of 0.2 eV. Each energy had a search for lower electronic states. rev-vdW-DF2's also tested for a magnet, and the other methods have spin only where it found one. Wavenumbers are with the slab held still, so by the reduced mass the stretch of a bond to one of its atoms is too low, by up to about half where that atom is much the lighter. Reactants and products are each at their lowest found, and apart, from runs that aren't among those timed here. Free molecules and solids were relaxed in rev-vdW-DF2 too, in cells and meshes of their own, and each method has one cutoff for them and the slab. Atoms count as bonded within 1.22 times the sum of their covalent radii plus 0.1 Å, and hollows of different stacking aren't told apart.", "search": "The learned potential PET-MAD began 18 scans and 40 guesses with the bonds half made, and refined the lowest, which it also tried at 24 other places. Another learned potential climbed from 32 copies of the lowest tops. DFT tried 1 of the lowest paths, and a lower one may exist. Moves between sites and conformers are taken to be faster than the step. One calculator jumped between all these structures, which is the likely cause of any warning on its trajectory's energy.", "known_errors": ["Against 15 barriers of small molecules on Ru, Rh, Ir and NiAl, derived from measurements (three are those of functionals that match molecular beams, one of them RPBE), the mean absolute error was 0.41 eV (46% of the mean size) in rev-vdW-DF2, 0.50 (55%) in r²SCAN+rVV10, 0.35 (39%) in optB88-vdW and 0.16 (18%) in RPBE. On average rev-vdW-DF2 put the 7 from the gas 0.56 eV (77%) too low, the 5 splittings on the surface 0.29 eV (31%) too low and the 3 recombinations 0.28 eV (22%) too high. In rev-vdW-DF2, 29 differences between them of over 0.2 eV (0.87 on average) were 58% off, and 86% had the right sign. So rev-vdW-DF2 missed our pass mark (0.2 eV and 25%, with differences under 50% off and 85% right in sign). RPBE met it. Trends between faces are barely tested. No measured case had a halogen, a precursor or a large ligand, or was on Mo or a silicide.", "A random 162 steps were searched again on PET-MAD alone, about three times as hard and from another seed. In rev-vdW-DF2 its top was over 0.1 eV lower (about 14% of a typical barrier) in 24, and that much higher in 11. Only 10 of the lower ones were converged saddles that lead to the products, and those were at most 0.5 eV lower.", "As a test of the program alone, VASP made r²SCAN+rVV10 single points on the same structures for 1099 steps of smaller fragments without spin. Its barriers differed from our DFT code's by a mean 0.004 eV (0.6% of their mean size), and by at most 0.03."], "outcome": "The top is a saddle that was converged on DFT's forces, with a negative curvature along its mode. DFT relaxations from its two sides gave the structures before and after it. Those could stop at 0.05 eV/Å, so either may be a shelf and no true minimum.", "top_above_the_reactants_eV": {"rev-vdW-DF2": 0.61, "r²SCAN+rVV10": 0.65, "optB88-vdW": 0.56, "RPBE": 0.65, "range": "0.09 eV, 15% of their mean size (0.09 eV without RPBE)"}, "top_above_the_free_molecule_eV": {"rev-vdW-DF2": -0.72, "r²SCAN+rVV10": -0.73, "optB88-vdW": -0.75, "RPBE": 0.07, "range": "0.82 eV, 144% of their mean size (0.03 eV without RPBE)", "signs": "differ, but only by RPBE's"}, "reaction_energy_eV": {"rev-vdW-DF2": -0.46, "r²SCAN+rVV10": -0.45, "optB88-vdW": -0.59, "RPBE": -0.39, "range": "0.20 eV, 42% of their mean size (0.14 eV without RPBE)", "signs": "agree"}, "rates": {"about": "By transition-state theory, at kT/h over the highest in free energy of the top and the two sides, with no tunnelling, diffusion or count of equivalent paths. Where two fragments meet, a constant is per site, and is to be multiplied by both coverages. The adsorbate's atoms vibrate harmonically on a rigid slab, with imaginary modes and those under 50 cm⁻¹ raised to that, which understates the entropy of what is loosely bound.", "°C": [200, 300, 400], "forward": {"rev-vdW-DF2_zero_point_change_to_the_top_eV": -0.06, "rev-vdW-DF2_prefactor_over_the_top_at_300_°C_per_s": "1.0e+13", "log10_rate_constant_per_s": {"rev-vdW-DF2": [7.1, 8.2, 9.0], "r²SCAN+rVV10": [6.7, 7.9, 8.7], "optB88-vdW": [7.6, 8.6, 9.4], "RPBE": [6.7, 7.8, 8.7], "range": [0.9, 0.8, 0.7], "range_without_RPBE": [0.9, 0.7, 0.7]}}, "backward": {"rev-vdW-DF2_zero_point_change_to_the_top_eV": -0.04, "rev-vdW-DF2_prefactor_over_the_top_at_300_°C_per_s": "1.0e+13", "log10_rate_constant_per_s": {"rev-vdW-DF2": [2.0, 4.0, 5.3], "r²SCAN+rVV10": [1.6, 3.7, 5.1], "optB88-vdW": [1.1, 3.2, 4.7], "RPBE": [2.3, 4.2, 5.5], "range": [1.2, 1.0, 0.8], "range_without_RPBE": [0.9, 0.8, 0.6]}}, "from_the_gas": {"about": "Of an ideal gas that is trapped at every collision, and then either leaves or takes this step, on 15 sites a nm².", "collisions_per_site_and_s_at_10_Pa": [16000.0, 14000.0, 13000.0], "log10_chance_per_collision": {"rev-vdW-DF2": [0.0, 0.0, 0.0], "r²SCAN+rVV10": [0.0, 0.0, 0.0], "optB88-vdW": [0.0, 0.0, 0.0], "RPBE": [-4.6, -4.5, -4.4], "range": [4.6, 4.5, 4.4], "range_without_RPBE": [0.0, 0.0, 0.0]}}}, "in_rev-vdW-DF2": {"apart": {"HCN*": "C to 2 Al and 1 Ta; N to 2 Al and 1 Ta", "CH*": "C to 2 Al and 1 Ta", "N*": "N to 2 Al and 1 Ta"}, "along_the_path": {"before": {"eV_against_the_top_on_the_structures_mesh": -0.61, "parting_C1–N3_Å": 1.43, "bonded": "C to 2 Al and 1 Ta; N to 2 Al and 1 Ta"}, "top": {"eV_against_the_top_on_the_structures_mesh": 0.0, "parting_C1–N3_Å": 1.94, "bonded": "C to 2 Al and 1 Ta; N to 2 Al and 1 Ta"}, "after": {"eV_against_the_top_on_the_structures_mesh": -0.75, "parting_C1–N3_Å": 2.83, "bonded": "C to 2 Al and 1 Ta; N to 2 Al and 1 Ta"}}, "at_the_top": {"bonds_to_the_slab_Å": {"C1–Al(s)": [1.99, 2.07], "C1–Ta(s)": [2.34], "N3–Al(s)": [1.88, 1.89], "N3–Ta(s)": [2.17]}, "own_bonds_Å": {"C1–H2": 1.1}, "bader_charge_e": -3.1, "bader_charges_e": {"C1": -1.43, "H2": 0.09, "N3": -1.76}, "work_function_eV": {"clean": 4.01, "with_it": 4.05}, "d_band_centre_of_the_bonded_atoms_when_clean_eV": 0.47, "largest_move_of_a_slab_atom_Å": 0.22, "wavenumbers_cm-1": "467i 320 410 432 471 510 600 833 3043", "structure_Å": "C1 0.00 0.00 0.91; H2 0.34 -0.10 1.95; N3 0.01 -1.93 0.67; Ta(s) 0.05 -0.91 -1.24; Al(s) -1.43 1.16 0.17; Al(s) 1.46 1.18 0.04; Al(s) 1.49 -2.95 0.11; Al(s) -1.45 -2.96 0.10"}}, "notes": ["No barrier was sought between the gas and its adsorbed state."], "run_times": ["a search for a fragment's poses with the learned potential PET-MAD (87 atoms): 236 s on 16 vCPUs (Intel Xeon).", "a search for a step's saddles with the learned potential PET-MAD (87 atoms): 439 s on 16 vCPUs (AMD EPYC).", "rev-vdW-DF2 search for a saddle and its ends in our DFT code, with the learned potential PET-MAD choosing the steps (87 atoms): 305 s on 16 vCPUs (AMD EPYC).", "rev-vdW-DF2 relaxation of a slab in our DFT code (84 atoms): 35 s on 16 vCPUs (AMD EPYC).", "rev-vdW-DF2 single point on a slab in our DFT code, with a search for lower electronic states, 3 runs (84 to 87 atoms): 15 to 221 s each on 16 vCPUs (AMD EPYC).", "r²SCAN+rVV10 single point on a slab in our DFT code, with a search for lower electronic states, 2 runs (84 to 87 atoms): 89 to 179 s each on 16 vCPUs (AMD EPYC, Intel Xeon).", "optB88-vdW single point on a slab in our DFT code, with a search for lower electronic states, 2 runs (84 to 87 atoms): 43 to 150 s each on 16 vCPUs (AMD EPYC, Intel Xeon).", "RPBE single point on a slab in our DFT code, with a search for lower electronic states, 2 runs (84 to 87 atoms): 25 to 186 s each on 16 vCPUs (AMD EPYC, Intel Xeon).", "searches for saddles and their ends with a learned potential, and not DFT (87 atoms): 5 s on one shared H100.", "rev-vdW-DF2 force constants of an adsorbate by finite differences in our DFT code (87 atoms): 397 s on 16 vCPUs (AMD EPYC)."]}